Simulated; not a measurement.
{"formula": "NaTiBr4", "space_group": "P2/m", "property": "refractive index and optical absorption", "method": {"name": "r²SCAN+U+rVV10 by independent particles, moved to HSE06's gap, without excitons, local fields, phonons or spin–orbit coupling", "program": "dft", "known_error": "We have no test on magnets, and in our tests on 54 other crystals with direct gaps over 1.2 eV, it missed the refractive index measured below the gap by 3% on average."}, "notes": ["In a magnet one shift for all transitions is crude, and those within an ion's own shell, which colour many such crystals, are missing. Local fields would lower the index and the absorption most for light polarised perpendicular to its layers. In our tests on four layered semiconductors, that index less the one within the layers was 0.2 to 0.6 too high, so a large birefringence may be half the real one, and a small one many times too small or of the wrong sign.", "The onsets share the error of HSE06's gap. In our tests on 44 magnetic insulators of 3d metals, HSE06 missed the measured gap, mostly an edge of absorption, by 0.7 eV on average, and was usually too wide.", "Coordinates of k are in the reciprocal axes of the conventional cell.", "The remaining notes are on the crystal's structure and ground state.", "In our tests on five chlorides and bromides, the gap in r²SCAN with a U was up to 1.5 eV too narrow.", "r²SCAN+U+rVV10 can choose the wrong magnetic order, or give one to a crystal that really has none.", "A U can give moments to a compound with one d electron that really has none, as it does the metal SrVO₃, and VO₂, whose ions really pair."], "caution": "Some of these results are doubtful; see the notes after them.", "values": {"refractive_index_at_long_wavelengths": 1.93, "electronic_permittivity": 3.74, "refractive_index_at_589_nm": 2.01, "refractive_index_at_589_nm_by_polarisation": {"at 36° from a": 1.91, "along b": 2.01, "at 37° from c": 2.1}, "birefringence_at_long_wavelengths": 0.146, "birefringence_at_589_nm": 0.188, "abbe_number": 15, "onset_of_direct_absorption_at_1_per_μm_eV": 2.91, "onset_above_band_gap_eV": 0.1, "onset_of_direct_absorption_at_10_per_μm_eV": 3.76, "direct_absorption_at_589_nm_per_μm": 0, "efficiency_of_an_ideal_solar_cell_0.5_μm_thick_by_direct_absorption_percent": 3.3}, "structure": {"cell": {"a": 6.166, "b": 3.91, "c": 7.045, "beta": 91.65}, "sites": [["Na", "1a", 0, 0, 0], ["Ti", "1f", 0, 0.5, 0.5], ["Br", "2m", 0.2383, 0, 0.3586], ["Br", "2n", 0.2464, 0.5, 0.7949]], "relaxed_in": "r²SCAN+U+rVV10 (U = 1.4 eV on Ti)", "starting_structure": "a calculated one from the Alexandria database"}, "ground_state": {"method": "r²SCAN+U+rVV10", "program": "dft", "energy_above_hull_meV_per_atom": 15, "magnetic_order": "ferromagnetic", "kind_of_order_is_decided_in_this_method": false}, "notes_on_the_results": {"notes": ["Every transition is moved up by 0.89 eV, which makes the least direct gap 2.86 eV, as in HSE06. The band gap in HSE06 is 2.81 eV, and without phonons nothing is absorbed between the two.", "The transition across r²SCAN+U+rVV10's least direct gap, at a point near k = (0.5, 0.31, −0.49), is weak: its Kane energy 2|p|²/m is 0.03 eV, as a mean over polarisations. The first transition at that point whose mean Kane energy is 1 eV or more lies 2.86 eV higher.", "Some polarisation reaches 1 per μm at 2.86 eV, but from 3.30 to 3.66 eV none does, and only at 3.72 eV do they all. The first polarisation lies at 46° from a and the last at 43° from a, 89° apart. In between, the strongest absorption falls back to 0.14 per μm, at 3.63 eV.", "Up to 10 eV, the mean ε₂, smoothed by 0.1 eV, has 5 peaks, of which the lowest in energy and the most prominent are 2.5 at 4.0 eV, 3.1 at 4.7 eV, 3.3 at 5.8 eV and 3.0 at 6.8 eV.", "Sunlight (AM1.5G) offers 3.0 mA/cm² above the band gap of 2.81 eV, of which a film 500 nm thick on a mirror, with no reflection at its front, absorbs 1.5 by direct transitions. With only the radiative loss of a perfect absorber with that gap, a film's efficiency would be 3.3%.", "A weaker band lies below the main absorption, and the onset at 1 per μm may be either's.", "The remaining notes are on the crystal's structure and ground state.", "The magnetic order is undecided, since the lowest states are too close to rank with confidence."]}, "run_times": {"this_property": ["HSE06 single point with band energies (6 atoms, 48 k-points, bands at 7 k-points, spin-polarised): 23 s on 16 vCPUs (Intel Xeon).", "r²SCAN+U+rVV10 single point with independent-particle optics (6 atoms, 224 k-points, 112-point k-mesh for the optics, 61 bands, k·p interpolation between the k-points, spin-polarised): 28 s on 16 vCPUs (Intel Xeon).", "r²SCAN+U+rVV10 single point with independent-particle optics (6 atoms, 224 k-points, 1 k-point for the optics, 17 empty bands, spin-polarised): 23 s on 16 vCPUs (Intel Xeon).", "Together these used 20 vCPU-minutes."]}}